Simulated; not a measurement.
{"formula": "BeO", "space_group": "P6_3mc", "property": "point defect", "of": {"defect": "Li on Be's site"}, "method": {"name": "HSE06 supercell at one k-point, with the atoms relaxed from where r²SCAN left them after a search in PBEsol, and corrected for its size, with r²SCAN's changes of energy in a larger supercell of 224 atoms", "program": "VASP 6.6.1, with our DFT code for the band gap and the permittivities, and pydefect 0.10.1 for the correction", "known_error": "Only two deep acceptors' levels were checked, which were 0.06 and 0.13 eV deeper than measured; it binds localised holes less deeply than our study in r²SCAN, by up to 2 eV in the widest gaps; those tests had no larger supercell and no relaxation in the hybrid."}, "notes": ["Charges from +1 to −1 were calculated, in a supercell of 104 atoms whose images lie 9.7 Å apart. There, at one mean-value k-point, away from Γ, VASP relaxed nine defect structures with PBEsol, and then, with r²SCAN, the best at each charge that the defect held. A relaxation stops, often at its first step in the second functional, once it is predicted to gain under 4 meV more in the first or 8 meV in the second, and that gain is counted. One that runs out of steps may have up to 50 meV left. The size correction (after Kumagai and Oba) uses a static permittivity of 6.7 to 7.5 by axis.", "Each charge's spin was chosen in PBEsol, at a k-point that splits degenerate levels, so a higher one may be the true one. Only the nearest neighbours are listed, so longer bonds may be left out.", "The remaining notes are on the crystal's structure and ground state.", "The gap in r²SCAN is typically 20 to 30% too narrow, by our tests."], "caution": "Some of these results are doubtful; see the notes after them.", "values": {"host_band_gap_eV": 9.57, "stable_charges": [1, 0, -1], "further_charges_may_be_stable": true, "transition_levels": [{"charges": "+1/0", "above_valence_band_eV": 0.22, "below_conduction_band_eV": 9.36}, {"charges": "0/-1", "above_valence_band_eV": 0.84, "below_conduction_band_eV": 8.74}], "capture_of_a_carrier": {"charge_before": 0, "captures": "electron", "zero_phonon_line_eV": 8.74, "relaxation_energy_eV": 1.29, "mean_phonon_energy_meV": 107, "huang_rhys_factor": 12.1, "classical_barrier_to_nonradiative_capture_eV": 10.7, "emission_peak_if_radiative_eV": 7.44, "emission_width_at_300_K_eV": 0.89}}, "structure": {"cell": {"a": 2.691, "c": 4.37}, "sites": [["Be", "2b", "1/3", "2/3", 0], ["O", "2b", "1/3", "2/3", 0.3777]], "relaxed_in": "r²SCAN", "starting_structure": "a measured one from the Crystallography Open Database"}, "ground_state": {"method": "r²SCAN", "program": "our DFT code", "energy_above_hull_meV_per_atom": 0, "magnetic_order": "none"}, "notes_on_the_results": {"notes": ["VASP then relaxed the perfect cell and four of the defect's structures in HSE06, on the same lattice. The perfect cell's atoms hardly moved. The valence-band top is the perfect cell's highest level, moved by r²SCAN's step from its k-point to the true top, and the gap of 9.6 eV is HSE06's by our DFT code.", "With r²SCAN, VASP also relaxed the states that are stable or nearly so in a larger supercell, of 224 atoms whose images lie 12.5 Å apart, and corrected them likewise. That changed their energies by +0.03 eV at 0 and −0.04 eV at −1. HSE06 wasn't run in that cell, and its energies at those charges are given the same changes.", "As the Fermi level rises through the gap, the defect's charge goes from +1 to 0, then −1. (+1/0) lies 0.22 eV above the valence-band top and 9.36 eV below the conduction-band bottom. (0/−1) lies 0.84 eV above the valence-band top and 8.74 eV below the conduction-band bottom.", "Counting from the valence-band top, the study from r²SCAN's energies, in the same gap, has (0/−1) at 1.86 eV. That study's energy at a charge of 0 isn't plain r²SCAN's, whose self-interaction tends to spread a carrier. The trapped hole's energy is taken from its orbital, as calculated in the same structure without that carrier.", "At a charge of −1, it has 4 O at 1.81 Å, where Be had 4 O at 1.64 Å. At a charge of 0, with one unpaired electron and 65% of the atoms' spin on one O, it has 4 O at 1.76 to 2.01 Å, where Be had 4 O at 1.64 Å. At a charge of +1, with two unpaired electrons and 63% of the atoms' spin on two O, it has 4 O at 1.74 to 2.03 Å, where Be had 4 O at 1.64 Å.", "The defect's own relaxation in HSE06 gained 0.37 eV at +1, 0.19 eV at 0 and 0.00 eV at −1. With self-interaction taken out, the study in r²SCAN traps a hole 1.86 eV from the valence-band top, at a charge of 0. Methods can differ by half an eV or more on such a carrier, even on one structure.", "At a charge of 0 the defect can capture an electron from the conduction-band bottom, which frees 8.74 eV. The atoms then move, by 0.9 amu^½ Å in mass-weighted distance, and give 1.29 eV to phonons, so the emission peaks at 7.44 eV. Of that relaxation, 0.42 eV is the correction for the cell's size, mostly for the ions' polarisation beyond it. The motion and its forces are only those within the cell. By the forces that set off that motion, the phonons' mean energy is 107 meV, and so the Huang–Rhys factor is 12. That makes the band 0.87 eV wide at half its height in the cold, and 0.89 eV at 300 K. The two states' parabolas cross 10.7 eV up, which is the classical barrier to capture without light. Any error in HSE06's gap passes into these energies. Stiff modes rule the phonons' mean energy, so the Huang–Rhys factor is a lower bound. In our one test, HSE06 put the emission of C in GaN 0.6 eV too low.", "No starting structure put a second hole into the first one's distortion, so a state with two may lie lower than any here, which would deepen its level or add one.", "HSE06 often makes so wide a gap too narrow, by a few tenths of an eV or, in the widest, by over 2 eV, so levels may lie further from one edge or both than is given, and one just inside the true gap may be missed."]}, "run_times": {"this_property": ["Our DFT code, r²SCAN single point (4 atoms, 486 k-points): 7 s on 4 vCPUs (Intel Xeon Platinum 8259CL).", "Our DFT code, HSE06 single point (4 atoms, 245 k-points): 2 s on 16 vCPUs (AMD EPYC).", "Our DFT code, r²SCAN single point with band energies (4 atoms, 847 k-points, bands at 4 k-points): 4 s on 4 vCPUs (AMD EPYC).", "Our DFT code, r²SCAN DFPT Γ-point phonons, permittivity and Born charges with their ground state (4 atoms, 486 k-points, 486-point k-mesh for the density and further k-points of its own for the field's response): 9 s on 4 vCPUs (AMD EPYC).", "pydefect, finite-size charge corrections, 20 runs: 2 to 4 s each on 4 vCPUs (AMD EPYC), summing to 52 s.", "Its runs, timed or not, include those on the perfect crystal, and the semilocal search for the defect's structures."]}}